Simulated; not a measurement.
{"formula": "Y4ZnSeS2", "space_group": "P2/m", "property": "plasma frequency and Fermi velocity", "method": {"name": "r²SCAN", "program": "The DFT code and BoltzTraP2 26.3.1", "known_error": "In our tests on 28 metals, its plasma frequencies missed the measured ones by 13% in the median and were mostly too high, most of all in the magnets Fe and FeSn, at 1.7 and 2.6 times the measured."}, "notes": ["BoltzTraP2 interpolated the bands from 832 irreducible k-points. The sums over the Fermi surface are at 300 K, without spin–orbit coupling. The plasma frequency is Drude's, unscreened. All electrons are taken to have one mean free path λ, which isn't calculated. Correlations that make electrons heavier are left out."], "structure": {"cell": {"a": 7.012, "b": 3.928, "c": 6.995, "beta": 108.59}, "sites": [["Y", "2m", 0.2393, 0, 0.7426], ["Y", "2n", 0.2487, 0.5, 0.2549], ["Zn", "1a", 0, 0, 0], ["Se", "1e", 0.5, 0.5, 0], ["S", "1f", 0, 0.5, 0.5], ["S", "1g", 0.5, 0, 0.5]], "relaxed_in": "r²SCAN", "starting_structure": "a calculated one from the Alexandria database"}, "values": {"plasma_frequency_eV": 2.88, "rms_fermi_velocity_1e5_m_per_s": 4.54, "resistivity_times_mean_free_path_1e-16_ohm_m2": 28.3, "lowest_plasma_frequency_eV": 2.59, "highest_plasma_frequency_eV": 3.32, "resistivity_times_mean_free_path_along_best_axis_1e-16_ohm_m2": 23.1, "resistivity_times_mean_free_path_along_worst_axis_1e-16_ohm_m2": 35.0}, "ground_state": {"method": "r²SCAN", "program": "dft", "energy_above_hull_meV_per_atom": 34, "magnetic_order": "none"}, "notes_on_the_results": {"notes": ["The plasma frequency is 3.32 eV at 8° from [101], 2.69 at 8° from [10−1] and 2.59 along b, with a root mean square of 2.88. On their own k-mesh, these sums have 0.35 states per eV and atom at the Fermi level.", "The resistivity times λ is 23.1 × 10⁻¹⁶ Ω m² at 13° from [101], 29.3 at 13° from [10−1] and 35.0 along b, with a harmonic mean of 28.3."]}, "run_times": {"this_property": ["r²SCAN single point with band energies, 5 runs (8 atoms, 240 k-points): from 10 s (bands at 113 k-points) to 19 s (bands at 320 k-points) on 16 vCPUs (AMD EPYC), summing to 73 s.", "BoltzTraP2, band interpolation and Boltzmann transport, 3 runs (8 atoms, 4 bands): from 3 s (113 irreducible k-points) to 4 s (832 irreducible k-points) on 4 vCPUs (AMD EPYC), summing to 10 s.", "Together these used 20 vCPU-minutes."]}}